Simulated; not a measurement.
{"formula": "Ag2MgGeS4", "space_group": "I-4", "property": "point defect", "of": {"defect": "Ag on Mg's site"}, "method": {"name": "HSE06 supercell at one k-point, with the atoms held where r²SCAN left them after a search in PBEsol, and corrected for its size", "program": "VASP 6.6.1, with our DFT code for the band gap and the permittivities, and pydefect 0.10.1 for the correction", "known_error": "This sort of defect wasn't checked systematically, but donors' levels deeper than 0.1 eV were 0.3 eV from measured ones on average, and anion vacancies' 0.5 eV."}, "notes": ["Charges from +3 to −3 were calculated, in a supercell of 48 atoms whose images lie 10.6 Å apart. There, at one mean-value k-point, away from Γ, VASP relaxed 25 defect structures with PBEsol, and then, with r²SCAN, the best at each charge that the defect held. A relaxation stops, often at its first step in the second functional, once it is predicted to gain under 4 meV more in the first or 8 meV in the second, and that gain is counted. One that runs out of steps may have up to 50 meV left. The size correction (after Kumagai and Oba) uses a static permittivity of 7.9 to 8.3 by axis.", "VASP then ran HSE06 on four of the defect's structures and on the perfect cell, with the atoms held. Those are the states that were stable in r²SCAN or might become so, with any other spin that lay lowest in PBEsol but that neither of the two could hold, and the hybrid hasn't tested any other charge. The valence-band top is the perfect cell's highest level, moved by r²SCAN's step from its k-point to the true top, and the gap of 2.4 eV is HSE06's by our DFT code.", "Where Ag has a partly filled d or f shell, its levels are less sure, since its structures and spins come from semilocal functionals, and a hybrid too can misplace such a shell.", "Each charge's spin was chosen at a k-point that splits degenerate levels, and in PBEsol unless another came close there, so a higher one may be the true one. Only the nearest neighbours are listed, so longer bonds may be left out.", "The remaining notes are on the crystal's structure and ground state.", "r²SCAN puts Cu's and Ag's filled d levels too high, so such a compound's gap is typically 0.6 to 1.1 eV too narrow, and can close."], "caution": "Some of these results are doubtful; see the notes after them.", "values": {"host_band_gap_eV": 2.43, "stable_charges": [0, -1], "further_charges_may_be_stable": true, "transition_levels": [{"charges": "0/-1", "above_valence_band_eV": 0.62, "below_conduction_band_eV": 1.81}]}, "structure": {"cell": {"a": 5.754, "c": 10.812}, "sites": [["Ag", "2a", 0, 0, 0], ["Ag", "2c", 0, 0.5, 0.25], ["Mg", "2b", 0, 0, 0.5], ["Ge", "2d", 0, 0.5, 0.75], ["S", "8g", 0.217, 0.2689, 0.6314]], "relaxed_in": "r²SCAN", "starting_structure": "a calculated one, made by putting other elements into a structure from the Materials Project or the Crystallography Open Database and relaxing it with the learned potential PET-OMat"}, "ground_state": {"method": "r²SCAN", "program": "our DFT code", "energy_above_hull_meV_per_atom": 3, "magnetic_order": "none"}, "notes_on_the_results": {"notes": ["A charge of +1 isn't counted, since its last carriers may belong to the host, and stay near the defect only in so small a cell. But it may be a real state of the defect.", "As the Fermi level rises through the gap, the defect's charge seems to go from +1 to 0, then −1. (+1/0) isn't settled, and came out 0.14 eV above the valence-band top and 2.29 eV below the conduction-band bottom. (0/−1) lies 0.62 eV above the valence-band top and 1.81 eV below the conduction-band bottom.", "Counting from the valence-band top, the study from r²SCAN's energies, in the same gap, has (0/−1) at 0.93 eV.", "At a charge of −1, it has 4 S at 2.52 Å, where Mg had 4 S at 2.44 Å. At a charge of 0, with one unpaired electron and 51% of the atoms' spin on one Ag and four S, it has 4 S at 2.49 to 2.54 Å, where Mg had 4 S at 2.44 Å. At a charge of +1, with two unpaired electrons and 46% of the atoms' spin on four S and one Ag, it has 4 S at 2.49 to 2.52 Å, where Mg had 4 S at 2.44 Å.", "HSE06 often makes so wide a gap too narrow, by a few tenths of an eV or, in the widest, by over 2 eV, so levels may lie further from one edge or both than is given, and one just inside the true gap may be missed."]}, "run_times": {"this_property": ["Our DFT code, r²SCAN single point (8 atoms, 4×4×4 k-mesh): 7 s on 4 vCPUs (AMD EPYC).", "Our DFT code, HSE06 single point with band energies (8 atoms, 4×4×4 k-mesh, bands at 1 k-point): 36 s on 16 vCPUs (AMD EPYC).", "Our DFT code, r²SCAN single point with band energies (8 atoms, 5×5×5 k-mesh, bands at 4 k-points): 7 s on 4 vCPUs (AMD EPYC).", "Our DFT code, r²SCAN DFPT Γ-point phonons, permittivity and Born charges with their ground state (8 atoms, 75 k-points, further k-points of its own for the field's response): 33 s on 16 vCPUs (AMD EPYC).", "pydefect, finite-size charge corrections, 37 runs: 2 to 3 s each on 4 vCPUs, summing to 76 s.", "Its runs, timed or not, include those on the perfect crystal, and the semilocal search for the defect's structures."]}}